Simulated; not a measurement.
{"formula": "LaOS", "space_group": "Cmce", "property": "electric field gradients and quadrupole couplings", "method": {"name": "r²SCAN", "program": "dft", "known_error": "In our tests on 74 crystals, 83 quadrupole couplings of various elements lay typically 10% from the measured ones, and within 25% four times in five, though small ones can be far off."}, "notes": ["The gradients are for atoms at rest. Vzz is the tensor's principal value of largest size. A coupling is the size of eQVzz/h, for the isotope's tabulated quadrupole moment Q (Stone, IAEA, INDC(NDS)-0833, 2021).", "The remaining notes are on the crystal's structure and ground state.", "The gap in r²SCAN is typically 20 to 30% too narrow, by our tests."], "structure": {"cell": {"a": 13.269, "b": 5.95, "c": 5.945}, "sites": [["La", "8d", 0.1612, 0, 0], ["O", "8e", 0.25, 0.2442, 0.25], ["S", "8f", 0, 0.1247, 0.625]], "relaxed_in": "r²SCAN", "starting_structure": "a measured one from the Crystallography Open Database"}, "values": {"sites": {"La": {"Vzz_1e21_V_per_m2": 7.07, "asymmetry": 0.46, "Vzz_axis": "along a", "isotope": "139La", "quadrupole_coupling_size_MHz": 35.2, "highest_NQR_line_MHz": 7.38}, "O": {"Vzz_1e21_V_per_m2": 0.85, "asymmetry": 0.47, "isotope": "17O", "quadrupole_coupling_size_MHz": 0.524, "highest_NQR_line_MHz": 0.151}, "S": {"Vzz_1e21_V_per_m2": 25.8, "asymmetry": 0.02, "isotope": "33S", "quadrupole_coupling_size_MHz": 43.2, "highest_NQR_line_MHz": 21.6}}}, "ground_state": {"method": "r²SCAN", "program": "dft", "energy_above_hull_meV_per_atom": 0, "magnetic_order": "none"}, "run_times": {"this_property": ["r²SCAN single point with electric field gradients (12 atoms, 200 k-points): 7 s on 4 vCPUs (AMD EPYC)."]}}